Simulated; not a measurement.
{"formula": "Hf3Mn4P4", "space_group": "Immm", "property": "orbital make-up of the electronic states", "method": {"name": "r²SCAN, with Löwdin's projections of the states", "program": "our DFT code", "known_error": "In our tests on 61 crystals, our DFT code and VASP agreed within 0.05 eV on a centre and 1 point on a share nine times in ten, but another choice of orbitals often changes a share by 10 to 60% of itself, and typically moves a centre by 0.1 eV, or by 0.3 for an early metal's d and 0.7 for a metal's p."}, "notes": ["Our DFT code projects the states on free atoms' orbitals, made orthogonal by Löwdin's method, and our own script averages over energy, so counts and shares are approximate.", "A shell's centre is the mean energy of the middle 80% of its filled states, over all its element's atoms, and its marks are the means around their 10% and 90% points. Its count includes its share of the bonds, so a formally empty shell has one too.", "Energies are from the Fermi level, and states are counted down to −12 eV, or −17 for Hf 5d and P 3p. A shell may have gaps between its marks, so its centre is a mean and needn't be a level. Weight in a distant band can pull a mark far out, and the centre too.", "Densities of states are of both spins, and are converged to about 5%, except beside narrow peaks and in dips. Those at the Fermi level are averaged over about 0.1 eV, so beside a steep edge they take in its tail.", "The rest of the states lies in shells that aren't named, such as most elements' outer s, or in no orbital, as between the atoms. Most metals' empty p shells aren't projected on, so their neighbours' counts and shares take in part of that weight.", "These states are calculated without spin–orbit coupling, which would split Hf 5d.", "The remaining notes are on the crystal's structure and ground state.", "r²SCAN can give a metal moments that are too large, or that the real one lacks, and can choose the wrong order."], "values": {"filled_shells": {"Hf 5d": {"electrons_per_atom": 3.3, "centre_eV": -3.37, "lower_mark_eV": null, "upper_mark_eV": -0.6}, "Mn 3d": {"electrons_per_atom": 5.9, "centre_eV": -2.45, "lower_mark_eV": -5.1, "upper_mark_eV": -0.7}, "P 3p": {"electrons_per_atom": 3.8, "centre_eV": -5.07, "lower_mark_eV": -7.0, "upper_mark_eV": -2.3}}, "states_at_the_fermi_level_per_eV_per_atom": 0.55, "mean_states_per_eV_per_atom_in_ranges_from_the_fermi_level": {"−1.5 to 0 eV": 0.62, "−0.3 to 0 eV": 0.53, "0 to 0.3 eV": 0.53, "0 to 1.5 eV": 0.57}, "shares_at_the_fermi_level_percent": {"Mn 3d": 52, "Hf 5d": 33, "P 3p": 7, "the rest": 8}, "states_at_the_fermi_level_per_eV_per_atom_of_its_element": {"Hf 5d": 0.67, "Mn 3d": 0.79, "P 3p": 0.11}}, "structure": {"cell": {"a": 3.554, "b": 6.964, "c": 12.63}, "sites": [["Hf", "2a", 0, 0, 0], ["Hf", "4j", 0.5, 0, 0.3824], ["Mn", "8l", 0, 0.3029, 0.3248], ["P", "4h", 0, 0.2085, 0.5], ["P", "4i", 0, 0, 0.2236]], "relaxed_in": "r²SCAN", "starting_structure": "a calculated one from the Alexandria database"}, "ground_state": {"method": "r²SCAN", "program": "our DFT code", "energy_above_hull_meV_per_atom": 76, "magnetic_order": "antiferromagnetic"}, "notes_on_the_results": {"notes": ["Part of Hf 5d lies far down, among the s bands, which pull its lower mark down to −9.1 eV, so that isn't given as a value.", "Within 1.5 eV of the Fermi level the density of states, per eV and atom and averaged over about 0.1 eV, is highest (0.88) at −1.40 eV. Within 1.5 eV of the Fermi level it is lowest (0.38) at +0.50 eV."]}, "run_times": {"this_property": ["Our DFT code, r²SCAN single point with density of states (11 atoms, 10×10×10 k-mesh, 19×19×19 k-mesh for the density of states, spin-polarised): 5.7 min on 16 vCPUs (AMD EPYC)."]}}